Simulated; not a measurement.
{"formula": "PN2H", "space_group": "P2/c", "property": "electronic permittivity and Born charges", "method": {"name": "HSE06 perturbation theory, with the ions held, on the structure from r²SCAN", "program": "dft", "known_error": "In our tests of HSE06 on 19 crystals without moments, the electronic permittivity was typically 2% from the measured one, and at worst 35% too low, but no tested crystal was molecular or hydrogen-bonded."}, "notes": ["The indices and the reflectance, at normal incidence, hold well below the gap and above the vibrations, and the polarisability is by Clausius and Mossotti's relation. A single permittivity is a mean over directions, and the single index and the reflectance follow from the mean electronic permittivity. The principal indices are listed lowest first, and the birefringence is their spread.", "Tensors have x along a and y in the plane of a and b, and a Born tensor is that of the atom at its site's listed position, with a row for each direction of the field. An element's sites are numbered in the structure's order.", "The structure's stability wasn't tested in HSE06.", "The remaining notes are on the crystal's structure and ground state.", "A real form can lie above another if it is made at high pressure or temperature. DFT can also misrank two forms, as r²SCAN puts rutile above anatase, and hcp Co above bcc.", "The gap in r²SCAN is typically 20 to 30% too narrow, by our tests."], "values": {"electronic_permittivity": 3.55, "refractive_index": 1.88, "principal_refractive_indices": [1.853, 1.885, 1.913], "birefringence": 0.059, "reflectance_below_the_gap": 0.094, "electronic_polarisability_Å3_per_formula_unit": 4.09, "electronic_permittivity_tensor": [[3.66, 0, 0.02], [0, 3.55, 0], [0.02, 0, 3.44]], "born_charges_e": [{"site": "P1", "mean": 3.98, "tensor": [[4.08, -0.79, 0.74], [0.16, 3.92, -0.09], [-0.19, 0.34, 3.94]]}, {"site": "P2", "mean": 3.97, "tensor": [[4.43, -0.3, -0.61], [0.77, 3.85, -0.27], [0.34, 0.18, 3.63]]}, {"site": "N1", "mean": -2.47, "tensor": [[-3.07, 0, -1.56], [0, -1.7, 0], [-1.25, 0, -2.63]]}, {"site": "N2", "mean": -2.43, "tensor": [[-4.24, 0, 0.43], [0, -1.61, 0], [-0.11, 0, -1.44]]}, {"site": "N3", "mean": -1.97, "tensor": [[-1.73, 0.18, 0.03], [-0.11, -1.28, -0.14], [0.01, -0.24, -2.92]]}, {"site": "N4", "mean": -2.35, "tensor": [[-2.13, -0.83, 0.29], [-0.93, -3.1, 0.5], [0.36, 0.49, -1.81]]}, {"site": "N5", "mean": -1.98, "tensor": [[-1.96, -0.47, 0.12], [-0.42, -2.56, 0.42], [0.14, 0.46, -1.41]]}, {"site": "H1", "mean": 0.41, "tensor": [[0.57, -0.02, -0.03], [-0.02, 0.47, -0.03], [-0.12, -0.04, 0.19]]}, {"site": "H2", "mean": 0.39, "tensor": [[0.39, -0.13, 0.03], [-0.16, 0.35, 0.05], [0.13, 0.03, 0.42]]}]}, "structure": {"cell": {"a": 7.924, "b": 4.845, "c": 8.207, "beta": 108.64}, "sites": [["P", "4g", 0.182, 0.1884, 0.3824], ["P", "4g", 0.3177, 0.2934, 0.7679], ["N", "2e", 0, 0.2797, 0.25], ["N", "2f", 0.5, 0.8022, 0.25], ["N", "4g", 0.1654, 0.2832, 0.5726], ["N", "4g", 0.245, 0.1246, 0.8976], ["N", "4g", 0.3382, 0.3805, 0.3401], ["H", "4g", 0.0374, 0.3053, 0.5716], ["H", "4g", 0.46, 0.2909, 0.3677]], "relaxed_in": "r²SCAN", "starting_structure": "a calculated one from the Materials Project"}, "ground_state": {"method": "r²SCAN", "program": "dft", "energy_above_hull_meV_per_atom": 9, "magnetic_order": "none"}, "notes_on_the_results": {"notes": ["The remaining notes are on the crystal's structure and ground state.", "The crystal lies 9 meV per atom above another structure of this formula, one from the Materials Project in space group P2_12_12_1."]}, "run_times": {"this_property": ["HSE06 single point (32 atoms, 12 k-points): 23 s on 16 vCPUs (Intel Xeon).", "HSE06 DFPT permittivity and Born charges with their ground state (32 atoms, 12 k-points, further k-points of its own for the field's response): 81 s on 16 vCPUs (Intel Xeon).", "Together these used 28 vCPU-minutes."]}}